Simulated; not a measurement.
{"material": "amorphous Al₁₄Ta₉Te₇₇ oxide", "family": "optical oxide films and glasses", "design": {"base": "Te", "second": "Ta", "second_percent": 9, "third": "Al", "third_percent": 14, "fourth": null, "fourth_percent": 0}, "nominal_atomic_percent": {"Al": 4.71, "O": 66.39, "Ta": 3.03, "Te": 25.88}, "method": "One cell of this glass, which learned potentials quenched from the melt and DFT then relaxed. One cell's values scatter about the glass's. Springs kept the hot anions from pairing. So fast a quench leaves more disorder than a real glass has, and the composition may really crystallise or unmix. VASP then calculated the cells in r²SCAN+rVV10 at one k-point, without spin. A cell counts as relaxed if no force is over 0.15 eV/Å. A learned potential proposes how the ions follow a strain or a field, and directions in which it slides are pinned. That can leave one cell's modulus a fifth too high. The moduli are Voigt's averages, an upper bound. Neighbours are counted within 1.32 times the cation's usual distance to its three nearest anions, and their means are over the cations. The mean bond length averages each kind of bond's median. The formation energy is from the elements' crystals and molecules, whose runs had their own cutoff and k-meshes, with no correction. The electrons' responses are plain r²SCAN's. The spectrum is of independent electrons on a finer mesh, with the empty bands raised by HSE06's shift. Tauc's line is fitted where α is 30,000 to 200,000 per cm, and no gap is given where it ends well below the cells' lowest transitions. The index is at 633 nm, from ε∞ in a finite field, with that spectrum's dispersion.", "check_against_measurements": {"summary": "Against measurements on dense films and bulk glasses of oxides and oxynitrides, this method's mean error, and its root-mean-square error in a change, were: density 1% low and 5% (45 cases); Young's modulus 18% low and 21% (29 cases); index 1% high and 3% (34 cases); dielectric constant κ 3% low and 37% (76 cases); Tauc gap 13% low and 23% (31 cases, and 1 with no value). Over amorphous materials of all sorts, they were 1% high and 2% for 50 bond lengths, and 1% high and 13% for 53 coordination numbers. No formation energy or thermal conductivity was compared.", "properties": {"density": {"bar": "met", "least_change_taken_as_resolved": "12%"}, "Young's modulus": {"bar": "missed, with an error in a change of 21% (23% among films), against a bar of 11% and 64% for predicting no change", "least_change_taken_as_resolved": "26%"}, "refractive index": {"bar": "missed, with an error in a change of 4.1% among films, against a bar of 3.5% and 19% for predicting no change", "least_change_taken_as_resolved": "7%"}, "dielectric constant κ": {"bar": "missed, with an error in a change of 37% (45% among films), against a bar of 15% and 90% for predicting no change", "least_change_taken_as_resolved": "57%"}, "Tauc gap": {"bar": "missed, with an error in a change of 23%, against a bar of 9% and 39% for predicting no change", "least_change_taken_as_resolved": "26%"}, "mean bond length": {"bar": "missed, with an error in a change of 2.7% among films, against a bar of 2% and 22% for predicting no change", "least_change_taken_as_resolved": "4%"}, "mean coordination number": {"bar": "missed, with an error in a change of 13% (15% among films), against a bar of 10% and 69% for predicting no change", "least_change_taken_as_resolved": "17%"}}}, "atoms_in_the_cell": {"Al": 5, "O": 67, "Ta": 3, "Te": 26}, "density_g_per_cm3": 5.206, "youngs_modulus_gpa": 44.915, "mean_coordination": 4.265, "mean_bond_length_angstrom": 1.925, "formation_energy_ev_per_atom": -1.535, "static_dielectric_constant": 15.417, "refractive_index": 2.052, "tauc_gap_ev": 3.502, "bulk_modulus_gpa": 27.706, "shear_modulus_gpa": 18.261, "electronic_dielectric_constant": 3.981, "hse06_gap_between_levels_at_gamma_ev": 3.307, "failures": [], "structure_from_the_learned_potential": {"cubic_cell_side_angstrom": 11.514, "positions_angstrom": {"Al": [[7.697, 4.881, 3.531], [5.724, 0.117, 11.045], [5.331, 9.037, 9.711], [0.806, 5.155, 2.895], [3.444, 3.944, 8.863]], "O": [[9.527, 2.524, 6.819], [3.492, 3.602, 2.561], [7.403, 0.424, 3.098], [8.558, 3.94, 4.841], [7.926, 7.72, 0.678], [4.668, 6.451, 5.372], [11.31, 1.541, 4.698], [5.124, 1.653, 3.484], [1.144, 8.515, 9.308], [3.245, 7.781, 6.958], [4.133, 5.836, 0.99], [3.439, 2.217, 8.486], [9.68, 8.067, 6.336], [1.517, 4.961, 1.297], [6.565, 4.885, 6.249], [8.057, 9.272, 4.09], [3.913, 0.879, 6.004], [2.366, 10.238, 7.761], [1.51, 9.09, 5.301], [8.113, 5.359, 1.869], [10.077, 7.602, 8.981], [6.728, 8.273, 8.737], [5.434, 8.112, 11.246], [4.081, 3.558, 5.099], [0.643, 7.086, 7.217], [1.054, 3.863, 4.081], [9.959, 11.1, 3.378], [4.953, 0.269, 1.186], [8.37, 6.537, 4.166], [3.707, 5.092, 7.552], [3.435, 8.492, 3.353], [10.607, 5.39, 2.742], [11.252, 3.373, 11.282], [5.768, 3.049, 7.59], [6.72, 10.316, 10.322], [9.171, 11.488, 6.145], [5.95, 5.013, 3.43], [9.032, 5.259, 6.994], [4.801, 4.211, 9.945], [6.719, 5.557, 10.971], [9.059, 10.443, 8.678], [10.781, 8.119, 3.898], [1.463, 11.508, 9.708], [2.117, 1.883, 0.206], [7.557, 1.409, 7.939], [7.876, 3.986, 8.792], [4.312, 10.542, 10.334], [5.867, 9.619, 2.62], [11.39, 0.293, 7.181], [9.347, 10.668, 0.087], [3.598, 8.279, 9.51], [1.954, 9.664, 0.269], [7.113, 1.042, 0.403], [1.382, 2.812, 6.636], [9.877, 5.676, 11.351], [0.554, 2.179, 9.09], [6.895, 7.71, 6.15], [5.55, 3.231, 0.881], [7.034, 2.043, 5.511], [1.527, 6.559, 3.734], [1.995, 4.418, 9.737], [5.717, 9.716, 5.294], [10.711, 4.815, 8.982], [3.301, 11.169, 3.485], [5.54, 1.511, 9.933], [5.033, 9.76, 7.775], [7.548, 2.944, 2.783]], "Ta": [[7.693, 3.431, 6.89], [6.186, 1.703, 1.882], [2.473, 9.896, 10.119]], "Te": [[3.469, 1.709, 4.374], [10.858, 11.245, 5.257], [1.626, 1.085, 7.897], [9.505, 6.573, 1.469], [8.404, 10.393, 2.535], [5.188, 1.336, 8.017], [6.129, 6.797, 0.823], [6.348, 8.308, 4.191], [8.411, 2.029, 4.247], [4.144, 5.049, 3.913], [11.032, 8.559, 7.698], [5.336, 6.062, 7.078], [1.428, 8.424, 3.504], [0.492, 1.542, 10.984], [8.542, 9.555, 10.381], [11.486, 3.347, 5.55], [0.296, 5.054, 10.596], [3.347, 9.63, 6.298], [3.246, 4.184, 0.765], [8.995, 5.717, 8.825], [4.023, 10.077, 2.134], [6.433, 3.617, 10.632], [10.085, 6.715, 4.972], [9.384, 0.893, 8.051], [2.279, 7.124, 8.499], [6.829, 9.375, 7.126]]}}, "structure_relaxed_by_dft": {"cubic_cell_side_angstrom": 11.736, "positions_angstrom": {"Al": [[7.932, 5.161, 3.719], [5.672, 11.711, 11.165], [5.286, 9.052, 10.057], [0.838, 5.346, 3.044], [3.635, 4.198, 9.207]], "O": [[9.688, 2.57, 7.011], [3.793, 3.527, 2.744], [7.682, 0.005, 2.65], [9.01, 4.007, 4.586], [8.038, 7.703, 0.438], [4.857, 6.314, 5.641], [11.309, 1.754, 4.84], [5.295, 1.303, 3.529], [1.178, 8.693, 9.234], [3.267, 8.155, 6.862], [4.413, 5.753, 1.243], [3.67, 2.603, 8.45], [9.813, 8.328, 6.422], [1.77, 5.054, 1.591], [6.942, 5.064, 6.685], [8.012, 9.438, 4.069], [3.621, 0.613, 5.868], [2.23, 10.576, 7.649], [1.268, 9.434, 5.118], [8.329, 5.536, 2.03], [10.281, 7.762, 9.088], [6.463, 8.828, 8.724], [5.441, 7.712, 11.185], [4.337, 3.286, 5.233], [0.575, 7.425, 7.134], [0.957, 4.04, 4.24], [10.099, 11.383, 3.72], [4.991, 0.116, 1.123], [8.463, 6.697, 4.471], [4.095, 5.387, 8.01], [3.292, 8.703, 3.27], [10.916, 5.573, 2.57], [0.068, 3.458, 11.535], [6.194, 3.356, 8.324], [6.655, 10.212, 10.876], [9.493, 11.673, 6.479], [6.204, 4.931, 3.71], [9.354, 5.251, 7.4], [4.788, 4.14, 10.519], [6.95, 5.363, 11.383], [8.856, 10.81, 8.971], [10.684, 8.323, 3.818], [1.471, 11.734, 9.757], [2.341, 1.767, 0.029], [7.78, 1.526, 8.22], [8.527, 3.938, 9.337], [4.298, 10.555, 10.518], [5.707, 9.65, 2.521], [0.032, 0.532, 7.316], [9.284, 10.681, 0.157], [3.598, 8.46, 9.474], [1.831, 9.804, 0.003], [7.057, 0.987, 0.155], [1.433, 2.817, 6.663], [10.122, 5.648, 11.587], [0.771, 2.318, 9.256], [6.752, 8.17, 6.221], [5.777, 3.077, 1.021], [7.168, 2.558, 5.853], [1.399, 6.794, 3.906], [2.15, 4.689, 9.997], [5.686, 10.131, 5.16], [11.214, 5.062, 9.286], [3.198, 11.366, 3.259], [5.424, 1.207, 9.898], [4.82, 10.404, 7.537], [7.587, 2.635, 2.891]], "Ta": [[8.05, 3.606, 7.449], [6.426, 1.345, 1.879], [2.423, 10.07, 10.108]], "Te": [[3.563, 1.554, 4.219], [11.143, 11.649, 5.462], [1.725, 1.194, 7.985], [9.745, 6.63, 1.422], [8.939, 10.352, 2.632], [5.329, 1.7, 8.095], [6.321, 6.801, 0.799], [6.266, 8.636, 4.186], [8.432, 2.196, 4.522], [4.404, 4.894, 4.211], [11.167, 8.773, 7.81], [5.662, 6.294, 7.318], [1.333, 8.622, 3.446], [0.68, 1.587, 11.087], [8.497, 9.677, 10.58], [11.698, 3.488, 5.74], [0.529, 5.172, 10.923], [3.322, 10.122, 6.204], [3.406, 4.199, 1.016], [9.4, 5.745, 9.257], [3.939, 10.203, 1.985], [6.476, 3.521, 11.02], [10.222, 7.021, 5.069], [9.528, 0.861, 8.285], [2.337, 7.382, 8.301], [6.627, 9.868, 7.123]]}}, "run_times": ["melt and quench on the learned potential PET-MAD-S 1.6 (with VASP's single points, to correct its pressure), 6 runs (96 to 101 atoms): 7,585 to 8,100 s each on 4 vCPUs (AMD EPYC).", "r²SCAN+rVV10 relaxation in VASP, 6 runs (96 to 101 atoms): 400 to 1,027 s each on 16 vCPUs (AMD EPYC, Intel Xeon).", "r²SCAN response to a field in VASP, 4 runs (101 atoms): 1,446 to 1,807 s each on 16 vCPUs (AMD EPYC, Intel Xeon).", "r²SCAN+rVV10 force constants in VASP, 4 runs (101 atoms): 623 to 849 s each on 16 vCPUs (AMD EPYC, Intel Xeon).", "r²SCAN+rVV10 elastic constants in VASP, 6 runs (96 to 101 atoms): 852 to 4,901 s each on 16 vCPUs (AMD EPYC).", "HSE06 levels in VASP, 4 runs (101 atoms): 234 to 732 s each on 16 vCPUs (AMD EPYC).", "r²SCAN optical spectrum in VASP, 4 runs (101 atoms): 400 to 1,090 s each on 16 vCPUs (AMD EPYC, Intel Xeon)."]}